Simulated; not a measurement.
{"formula": "Ba3CaTe2O9", "space_group": "P-3m1", "property": "optical response and colour of a metal", "method": {"name": "r²SCAN", "program": "dft", "known_error": "In our tests on 21 metals, its reflectance near 633 nm missed the measured one by 4 percentage points in the median, but by 19 to 28 in copper, TiN and AuAl₂, and in an earlier test by 38 in VN."}, "notes": ["The spectrum is that of independent particles, without local fields or spin–orbit coupling. The free electrons' damping isn't calculated, but taken as 0.1 eV. The transitions between bands are smeared by 0.1 eV, and their lifetimes, which would smooth peaks and dips, are left out.", "A reflectance is a flat surface's at normal incidence, and the colour is that of its mirror reflection in daylight. They and ε are means over polarisations. The film is free-standing and has that mean ε, and the sunlight is AM1.5G. The sphere is far smaller than the wavelength, and a value for a range is a mean over photon energy. The dip is the lowest clear local minimum from 390 to 750 nm, and its place is only rough."], "caution": "Some of these results are doubtful; see the notes after them.", "values": {"unscreened_plasma_energy_of_free_electrons_eV": null, "polarisation_of_plasmon_and_onset": "none, as they are those of the mean ε", "lowest_plasmon_eV": null, "interband_onset_eV": null, "reflectance_percent": {"450 nm": 8, "550 nm": 6, "633 nm": 17, "650 nm": 20}, "permittivity_at_633_nm": {"ε1": 1.5, "ε2": 1.4}, "dip_in_reflectance": {"wavelength_nm": 530, "reflectance_percent": 6}, "interband_ε2": {"0.5 eV": 9.2, "0.75 eV": 6.9, "1 eV": 6.9, "1.25 eV": 6.6, "1.5 eV": 4.5, "2 eV": 1.3, "3 eV": 0.35, "5 eV": 1.9}, "colour_CIELAB": {"L*": 35, "a*": 18, "b*": 0, "C*": 18}, "sunlight_absorbed_by_an_opaque_piece_percent": 78, "daylight_through_a_10_nm_film_percent": 91, "width_of_hyperbolic_range_eV": 0.0, "absorption_of_a_small_sphere_in_water_um2_per_um3": {"400 to 700 nm": 7.3, "700 to 1350 nm": 13}, "mean_interband_ε2_from_800_to_2500_nm": 6.7}, "structure": {"cell": {"a": 6.024, "c": 7.321}, "sites": [["Ba", "1a", 0, 0, 0], ["Ba", "2d", "1/3", "2/3", 0.3291], ["Ca", "1b", 0, 0, 0.5], ["Te", "2d", "1/3", "2/3", 0.8274], ["O", "3e", 0.5, 0, 0], ["O", "6i", 0.1793, 0.8207, 0.6778]], "relaxed_in": "r²SCAN", "starting_structure": "a calculated one from the Alexandria database"}, "ground_state": {"method": "r²SCAN", "program": "dft", "energy_above_hull_meV_per_atom": 96, "magnetic_order": "none"}, "notes_on_the_results": {"notes": ["In this method it is a semimetal, whose few free carriers depend on how the Fermi level is smeared. Their plasma energy comes out about 0.6 eV (0.7 across c and 0.1 along c), which is too rough to count as a value, and the plasmon gets none either.", "Up to 8 eV, the mean ε₂ of the transitions between bands has a local peak of 2.2 at 4.8 eV. It is already over 1 at 0.3 eV, the lowest energy that is looked at, so no onset is given. But it falls under 1 higher up. Counting only energies below 5 eV, it stays there longest from 2.12 eV, and that stretch ends at 4.41 eV.", "At 633 nm, depending on the polarisation, it reflects 18% across c and 14% along c, a contrast of 5 points by the unrounded values.", "Between 0.5 and 5 eV, a small sphere of it in water absorbs with its most prominent peak at 1.76 eV, where its cross-section for each volume is 27 μm² per μm³ and ε is −1.2 + 3.1i for the polarisation that absorbs most. The sphere's plasmon needs ε₁ near −3.5 and a small ε₂.", "From 1.30 eV to 1.95 eV, ε₁ is negative for one polarisation and positive for another. But to count as hyperbolic it has to be larger in size than ε₂ in both, and no such range is 0.05 eV wide. Within that stretch it comes nearest at 1.76 eV, where ε is −1.2 + 3.1i across c and 4.6 + 1.1i along c.", "The remaining notes are on the crystal's structure and ground state.", "The ground state's bands, in r²SCAN, touch or overlap only slightly, and that functional can close a real gap."]}, "run_times": {"this_property": ["r²SCAN single point with independent-particle optics (15 atoms, 144 k-points, 154 bands, k·p interpolation between the k-points): 59 s on 4 vCPUs (AMD EPYC)."]}}